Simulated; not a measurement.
{"formula": "AgZn2InTe4", "space_group": "I-42m", "property": "vacancy", "of": {"defect": "Ag vacancy", "charge": 0}, "method": {"name": "r²SCAN+rVV10 supercell, relaxed in a fixed cell", "program": "dft", "known_error": "In 25 pure metals the vacancy's energy was 0.3 eV from the measured one on average and up to 1.1 eV off, and five vacancies other than O's in compounds with a gap were 0.2 to 1.1 eV too low; no alloy or metallic compound was checked, and of magnetic compounds only two oxides, whose O vacancies were 0.3 and 0.9 eV too high."}, "notes": ["It is in a supercell of 64 atoms that repeats every 12.5 Å.", "In the compound the chemical potential of Ag is at most its element's, and wherever it is lower, the vacancy costs less by as much.", "This functional tends to spread holes that may really be localised, with a distortion and a deep level, and no starting structure was made to localise a single one.", "Only the neutral defect was calculated, though in a crystal with a gap a charged one may cost less.", "The values leave out spin–orbit coupling.", "The remaining notes are on the crystal's structure and ground state.", "r²SCAN+rVV10 puts Cu's and Ag's filled d levels too high, so such a compound's gap is typically 0.6 to 1.1 eV too narrow, and can close.", "With spin–orbit coupling a gap in r²SCAN+rVV10 is usually too narrow, so it needn't be nearer the real one than the gap without."], "caution": "Some of these results are doubtful; see the notes after them.", "structure": {"cell": {"a": 6.259, "c": 12.526}, "sites": [["Ag", "2a", 0, 0, 0], ["Zn", "4d", 0, 0.5, 0.25], ["In", "2b", 0, 0, 0.5], ["Te", "8i", 0.2472, 0.2472, 0.1335]], "relaxed_in": "r²SCAN+rVV10", "starting_structure": "a calculated one from the Materials Project"}, "values": {"formation_energy_with_its_atom_put_in_its_element_eV": 0.59, "the_same_with_no_atom_moved_eV": 0.95, "element_as": "fcc Ag (space group Fm-3m)", "change_of_net_moment_muB": null}, "ground_state": {"method": "r²SCAN+rVV10", "program": "dft", "energy_above_hull_meV_per_atom": 10, "magnetic_order": "none"}, "notes_on_the_results": {"notes": ["Relaxing moves the nearest atoms: 4 Te by 0.24 Å inwards.", "It has no moment in this cell, where both spins share an odd number of electrons equally, though a lone vacancy would have at least one unpaired. The crystal's gap in r²SCAN+rVV10 is 1.08 eV, and the vacancy leaves 1.0 holes in the valence band or near it. Electrons or holes crowd the band of so small a cell, and an estimate of that, 0.12 eV, has been taken off the energy. Even so, the vacancy's energy can lie 0.5 eV from a lone one's.", "A learned potential (PET-OMat) gave DFT its first guess, and found no other low minimum by pushing the atoms around this vacancy."]}, "run_times": {"this_property": ["The learned potential PET-OMat, relaxations of a supercell with a vacancy (63 atoms, 1 defect position): 34 s on 16 vCPUs (AMD EPYC).", "r²SCAN+rVV10 relaxation in a fixed cell (63 atoms, 9 k-points, 4 steps): 6.9 min on 4 vCPUs (AMD EPYC 7R43).", "r²SCAN+rVV10 relaxation in a fixed cell (64 atoms, 9 k-points, 4 steps): 37 s on 16 vCPUs (AMD EPYC).", "r²SCAN+rVV10 single point, 6 runs: from 9 s (8 atoms, 128 k-points) to 7.1 min (63 atoms, 9 k-points, spin-polarised) on 4 vCPUs, summing to 16 min.", "Together these used 1.8 vCPU-hours.", "Its runs, timed or not, include those on the perfect crystal, but not any shared ones behind its element's energy."]}}